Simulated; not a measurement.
{"formula": "Ni2PtAu", "space_group": "P4/nmm", "property": "orbital make-up of the electronic states", "method": {"name": "r²SCAN, with Löwdin's projections of the states", "program": "our DFT code", "known_error": "In our tests on 61 crystals, our DFT code and VASP agreed within 0.05 eV on a centre and 1 point on a share nine times in ten, but another choice of orbitals often changes a share by 10 to 60% of itself, and typically moves a centre by 0.1 eV, or by 0.3 for an early metal's d and 0.7 for a metal's p."}, "notes": ["Our DFT code projects the states on free atoms' orbitals, made orthogonal by Löwdin's method, and our own script averages over energy, so counts and shares are approximate.", "A shell's centre is the mean energy of the middle 80% of its filled states, over all its element's atoms, and its marks are the means around their 10% and 90% points. Its count includes its share of the bonds, so a formally empty shell has one too.", "Energies are from the Fermi level, and states are counted down to −12 eV. A shell may have gaps between its marks, so its centre is a mean and needn't be a level. Weight in a distant band can pull a mark far out, and the centre too.", "Densities of states are of both spins, and are converged to about 5%, except beside narrow peaks and in dips. Those at the Fermi level are averaged over about 0.1 eV, so beside a steep edge they take in its tail.", "The rest of the states lies in shells that aren't named, such as most elements' outer s, or in no orbital, as between the atoms. Most metals' empty p shells aren't projected on, so their neighbours' counts and shares take in part of that weight.", "These states are calculated without spin–orbit coupling, which would split Au 5d and Pt 5d.", "The remaining notes are on the crystal's structure and ground state.", "r²SCAN can give a metal moments that are too large, or that the real one lacks, and can choose the wrong order."], "caution": "The crystal's structure or ground state is in some doubt; see the notes after the results.", "values": {"filled_shells": {"Ni 3d": {"electrons_per_atom": 8.8, "centre_eV": -1.88, "lower_mark_eV": -4.1, "upper_mark_eV": -0.5}, "Pt 5d": {"electrons_per_atom": 9.0, "centre_eV": -3.72, "lower_mark_eV": -5.9, "upper_mark_eV": -0.9}, "Au 5d": {"electrons_per_atom": 9.7, "centre_eV": -4.63, "lower_mark_eV": -6.6, "upper_mark_eV": -2.3}}, "states_at_the_fermi_level_per_eV_per_atom": 0.91, "mean_states_per_eV_per_atom_in_ranges_from_the_fermi_level": {"−1.5 to 0 eV": 1.68, "−0.3 to 0 eV": 1.12, "0 to 0.3 eV": 0.9, "0 to 1.5 eV": 0.53}, "shares_at_the_fermi_level_percent": {"Ni 3d": 67, "Pt 5d": 17, "Au 5d": 4, "the rest": 12}, "states_at_the_fermi_level_per_eV_per_atom_of_its_element": {"Ni 3d": 1.23, "Pt 5d": 0.62, "Au 5d": 0.13}}, "structure": {"origin_choice": 2, "cell": {"a": 2.744, "c": 14.43}, "sites": [["Ni", "2c", 0.25, 0.25, 0.0503], ["Ni", "2c", 0.25, 0.25, 0.2913], ["Pt", "2c", 0.25, 0.25, 0.8282], ["Au", "2c", 0.25, 0.25, 0.5796]], "relaxed_in": "r²SCAN", "starting_structure": "a calculated one from the Alexandria database"}, "ground_state": {"method": "r²SCAN", "program": "our DFT code", "energy_above_hull_meV_per_atom": 66, "magnetic_order": "ferromagnetic", "kind_of_order_is_decided_in_this_method": false}, "notes_on_the_results": {"notes": ["Within 1.5 eV of the Fermi level the density of states, per eV and atom and averaged over about 0.1 eV, is highest (2.62) at −1.00 eV. Within 1.5 eV of the Fermi level it is lowest (0.25) at +1.40 eV.", "The remaining notes are on the crystal's structure and ground state.", "The magnetic order is undecided, since the lowest states are too close to rank with confidence."]}, "run_times": {"this_property": ["Our DFT code, r²SCAN single point with density of states (8 atoms, 507 k-points, 2,880-point k-mesh for the density of states, spin-polarised): 32 s on 16 vCPUs (AMD EPYC)."]}}